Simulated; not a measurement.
{"material": "amorphous SiO₂/largely crystalline HfO₂ with an oxide layer of 75% Sn and 25% Na", "family": "dipole layers between amorphous silica and largely crystalline hafnia", "design": {"dopant": "Na", "codopant": "Sn", "share": 75}, "added_cations_1e14_per_cm2": {"Na": 1.81, "Sn": 5.44}, "method": "Learned potentials made this structure. NEP89 quenched the two films, and PET-MAD relaxed them, and then, with every mass set to 25 u, melted the middle of the stack at 5000 K, held it at 3200 K for 4.5 ps, cooled it to 1400 K in 9 ps and then to 100 K, and relaxed it. r²SCAN at 500 eV (PAW, Γ point, dipole correction) then relaxed it for up to 12 steps, towards 0.12 eV/Å. Atoms tagged 0 stayed where the potentials put them, and those tagged 2 moved as one body. The undoped stacks' and crystalline oxides' values were calculated beforehand in the DFT code, with the same PAW files. A threshold shift is the vacuum step of a blank, which is the same stack with a layer of HfO₂, less this stack's.", "check_against_measurements": "This method missed its check: for six elements, differences between mean shifts were 0.32 V off, where 0.25 was allowed and predicting no change gives 0.44. That supports a large change's direction, and not its size. The other quantities are unchecked. No measured shift was compared for Na. No measured shift was compared for Sn.", "limits": "There is no silicon channel, gate metal or fixed charge, and the layer was put at the interface by hand. The potentials have no explicit long-range electrostatics. PET-MAD's energies favour large dipoles more than r²SCAN's do, so it probably exaggerates differences between layers. The slab's free faces can set its gap. The melt's height is fixed by an assumed volume for each oxide, which the added thickness mostly repeats.", "note": "This is one small glass. Its step scatters from glass to glass by 0.6 to 1.2 V, depending on the layer, so only the mean of many is a prediction. A state's shares are as the DFT code divides it among the atoms, and another division would give other shares.", "zero_of_the_shifts": "The blank only adds HfO₂ to HfO₂, which should shift nothing, yet its vacuum step lies 0.26 ± 0.05 V from that of the stack with no layer, for an unknown cause. So the zero of these shifts is unsure by about that much, and those from the blank were mostly more negative than the measured ones.", "threshold_shift_of_all_cells_V": {"mean": -0.454, "standard_error": 0.077, "cells": 123, "mean_from_the_stack_with_no_layer": -0.196}, "r2SCAN": {"vacuum_step_hafnia_less_silica_eV": 0.4, "slab_gap_eV": 1.853, "highest_filled_state_shares": {"O": 0.96, "Si": 0.0, "Hf": 0.04, "Na": 0.0, "Sn": 0.0}, "lowest_empty_state_shares": {"O": 0.57, "Si": 0.06, "Hf": 0.0, "Na": 0.01, "Sn": 0.35}, "threshold_shift_V": -2.018, "largest_force_left_eV_per_angstrom": 0.073, "dopants": {"Na": {"effective_coordination_number": 3.67, "oxygen_bond_angstrom": 2.399, "share_of_its_oxygens_on_Si": 0.75, "share_of_its_oxygens_on_Hf": 0.5}, "Sn": {"effective_coordination_number": 4.67, "oxygen_bond_angstrom": 1.997, "share_of_its_oxygens_on_Si": 0.33, "share_of_its_oxygens_on_Hf": 0.58}}, "Si_O_Si_bridges": 42, "oxygens_on_one_Si": 12, "O_O_bonds": 0}, "structure_from_the_learned_potentials": {"cell_angstrom": [10.5, 10.5, 29.0], "elements": "O O O O Si O Si O O O O O Si O O Si Si Si O Si Si O O O Si O Si O O Si O O O Si O O O O O Si Si O O Si O O O O O Si Si O O O O O O Si Si O Si O O O Si Si O O Si O O Si O O Hf Hf O O O O O O O O O Hf Hf O Hf O Hf Hf Hf Hf O O Hf O Hf O O O O O O O O Hf Hf O Hf Hf Hf O O O Hf O O O O O O Hf O Hf O O O O O O Hf Hf O O O Hf O O O O Hf Hf O O O Na O Sn Sn O O O O O Sn O Sn O Sn Na Sn O O", "tags": "101100001101111010111001000011101101111100010001011101000000111001010010112112121122211212111222212212111212222211222221211211111212212111122212111111111111111111111", "positions_angstrom": [[5.444, 9.652, 11.746], [8.443, 6.073, 7.758], [5.203, 7.134, 12.684], [3.851, 10.316, 14.277], [9.724, 2.888, 8.239], [2.887, 0.908, 7.944], [4.263, 3.494, 6.911], [10.034, 6.24, 5.748], [3.186, 8.632, 9.829], [0.687, 8.974, 10.144], [4.219, 4.968, 6.245], [9.396, 6.442, 10.446], [3.445, 1.828, 9.218], [5.438, 7.384, 10.128], [3.882, 2.87, 13.812], [7.697, 0.242, 5.769], [1.338, 1.468, 11.446], [8.454, 5.959, 6.125], [5.793, 4.044, 11.69], [2.422, 3.503, 13.554], [5.914, 8.092, 11.55], [3.634, 6.554, 8.106], [2.22, 6.694, 5.942], [10.212, 1.187, 11.414], [1.938, 1.7, 6.857], [7.77, 4.581, 5.534], [6.352, 8.117, 6.028], [4.83, 7.526, 5.884], [7.532, 4.765, 9.837], [5.943, 0.303, 10.673], [8.451, 3.18, 11.703], [3.028, 2.708, 6.155], [8.904, 8.867, 8.982], [8.859, 5.469, 9.196], [8.655, 2.882, 7.052], [9.02, 1.959, 9.361], [2.207, 7.578, 17.718], [7.521, 8.799, 19.861], [2.118, 0.044, 11.622], [8.759, 1.778, 10.94], [7.491, 9.409, 8.412], [9.236, 10.458, 5.325], [0.541, 7.594, 7.843], [2.089, 9.062, 10.964], [6.641, 9.567, 5.296], [3.904, 3.24, 8.504], [10.012, 4.357, 8.874], [6.44, 9.868, 9.493], [6.643, 8.289, 7.611], [3.902, 7.184, 9.564], [7.363, 4.339, 11.407], [2.249, 8.101, 12.248], [7.672, 0.173, 7.403], [9.194, 8.865, 15.983], [0.144, 10.117, 7.61], [0.609, 8.67, 5.442], [5.844, 3.1, 6.74], [0.024, 8.908, 8.691], [0.727, 7.261, 6.242], [7.322, 1.73, 5.217], [8.646, 6.871, 11.892], [2.135, 2.112, 10.165], [3.286, 6.029, 10.51], [1.306, 0.767, 5.685], [0.179, 10.134, 5.98], [2.563, 6.882, 16.283], [0.671, 2.4, 7.658], [7.792, 5.573, 12.358], [3.73, 6.478, 6.509], [7.495, 7.1, 5.482], [4.697, 1.214, 10.116], [7.357, 3.101, 6.123], [7.577, 5.365, 19.632], [9.044, 1.487, 15.87], [7.408, 7.096, 23.355], [0.9, 3.556, 19.705], [2.25, 1.797, 20.036], [8.556, 1.846, 23.783], [4.8, 7.084, 18.198], [8.882, 3.597, 21.97], [7.391, 1.801, 19.262], [10.204, 8.869, 20.116], [3.305, 5.342, 23.781], [0.908, 3.593, 21.777], [0.869, 8.845, 23.736], [1.013, 0.13, 19.663], [7.577, 1.739, 17.063], [8.557, 8.844, 23.783], [6.534, 3.607, 19.608], [6.156, 3.598, 21.77], [3.638, 8.926, 18.587], [3.702, 1.767, 18.635], [0.983, 7.132, 19.646], [7.408, 3.596, 23.357], [3.311, 8.849, 23.78], [6.115, 8.847, 23.724], [4.747, 8.848, 22.25], [3.013, 5.375, 16.59], [9.999, 8.846, 22.261], [3.31, 1.846, 23.779], [10.127, 7.117, 18.14], [3.627, 3.596, 21.962], [2.488, 0.096, 18.193], [2.459, 3.506, 18.348], [0.864, 9.539, 14.571], [3.632, 7.097, 21.97], [5.009, 3.579, 18.341], [4.747, 1.848, 22.25], [7.411, 0.095, 23.356], [0.866, 1.848, 23.738], [9.999, 1.847, 22.262], [2.161, 3.595, 23.36], [6.413, 0.038, 19.608], [10.359, 10.208, 17.961], [8.88, 7.099, 21.965], [6.11, 5.347, 23.727], [2.161, 7.096, 23.361], [6.158, 7.095, 21.768], [0.91, 7.099, 21.776], [5.078, 5.38, 20.157], [3.63, 0.099, 21.963], [2.283, 5.555, 19.742], [4.99, 8.834, 20.122], [2.165, 0.096, 23.362], [1.414, 7.027, 15.104], [6.385, 7.068, 19.605], [6.203, 1.581, 15.68], [10.27, 1.878, 20.077], [5.048, 1.772, 20.177], [0.863, 5.35, 23.728], [2.237, 8.798, 19.979], [8.553, 5.349, 23.78], [4.744, 5.346, 22.252], [3.809, 5.216, 18.537], [6.115, 1.849, 23.724], [3.534, 2.342, 16.602], [10.239, 5.291, 20.075], [8.908, 5.368, 17.913], [7.565, 7.172, 17.851], [8.883, 0.096, 21.97], [0.909, 0.095, 21.781], [6.158, 0.095, 21.77], [2.599, 8.851, 14.121], [9.995, 5.349, 22.256], [1.54, 2.481, 12.656], [7.323, 1.017, 11.194], [1.479, 4.041, 14.729], [6.024, 7.738, 16.246], [3.676, 7.847, 15.562], [4.377, 1.477, 15.112], [10.42, 0.115, 15.981], [4.95, 0.051, 18.18], [9.755, 7.199, 13.015], [7.541, 8.039, 11.648], [9.058, 5.774, 15.904], [7.686, 3.728, 17.673], [9.929, 7.274, 15.065], [0.073, 3.991, 17.738], [1.582, 3.29, 16.519], [7.561, 10.281, 17.78], [8.875, 8.772, 18.258], [1.154, 6.09, 11.668], [4.444, 5.428, 11.981], [2.758, 4.886, 12.749], [1.325, 1.454, 15.862]]}, "structure_after_r2SCAN": {"cell_angstrom": [10.5, 10.5, 29.0], "elements": "O O O O Si O Si O O O O O Si O O Si Si Si O Si Si O O O Si O Si O O Si O O O Si O O O O O Si Si O O Si O O O O O Si Si O O O O O O Si Si O Si O O O Si Si O O Si O O Si O O Hf Hf O O O O O O O O O Hf Hf O Hf O Hf Hf Hf Hf O O Hf O Hf O O O O O O O O Hf Hf O Hf Hf Hf O O O Hf O O O O O O Hf O Hf O O O O O O Hf Hf O O O Hf O O O O Hf Hf O O O Na O Sn Sn O O O O O Sn O Sn O Sn Na Sn O O", "tags": "101100001101111010111001000011101101111100010001011101000000111001010010112112121122211212111222212212111212222211222221211211111212212111122212111111111111111111111", "positions_angstrom": [[5.418, 9.628, 11.734], [8.443, 6.073, 7.758], [5.12, 7.109, 12.696], [3.614, 10.041, 14.265], [9.724, 2.888, 8.239], [2.887, 0.908, 7.944], [4.263, 3.494, 6.911], [10.034, 6.24, 5.748], [3.144, 8.559, 9.891], [0.655, 8.981, 10.143], [4.219, 4.968, 6.245], [9.298, 6.387, 10.475], [3.447, 1.82, 9.216], [5.409, 7.349, 10.146], [3.78, 2.633, 13.834], [7.697, 0.242, 5.769], [1.322, 1.443, 11.416], [8.454, 5.959, 6.125], [5.676, 3.956, 11.572], [2.382, 3.396, 13.613], [5.866, 8.059, 11.576], [3.634, 6.554, 8.106], [2.22, 6.694, 5.942], [10.195, 1.165, 11.391], [1.938, 1.7, 6.857], [7.77, 4.581, 5.534], [6.352, 8.117, 6.028], [4.83, 7.526, 5.884], [7.482, 4.687, 9.76], [5.927, 0.27, 10.67], [8.386, 3.158, 11.657], [3.028, 2.708, 6.155], [8.9, 8.859, 8.966], [8.82, 5.436, 9.2], [8.655, 2.882, 7.052], [9.02, 1.95, 9.347], [1.977, 7.205, 17.739], [7.266, 8.41, 19.911], [2.091, 0.018, 11.609], [8.744, 1.752, 10.928], [7.491, 9.409, 8.412], [9.236, 10.458, 5.325], [0.541, 7.594, 7.843], [2.036, 9.017, 11.004], [6.641, 9.567, 5.296], [3.904, 3.24, 8.504], [10.012, 4.357, 8.874], [6.421, 9.852, 9.476], [6.643, 8.289, 7.611], [3.869, 7.123, 9.6], [7.253, 4.265, 11.329], [2.097, 8.01, 12.255], [7.672, 0.173, 7.403], [8.962, 8.503, 15.998], [0.144, 10.117, 7.61], [0.609, 8.67, 5.442], [5.844, 3.1, 6.74], [0.024, 8.908, 8.691], [0.727, 7.261, 6.242], [7.322, 1.73, 5.217], [8.538, 6.778, 11.931], [2.122, 2.072, 10.126], [3.267, 5.937, 10.529], [1.306, 0.767, 5.685], [0.179, 10.134, 5.98], [2.378, 6.538, 16.31], [0.671, 2.4, 7.658], [7.58, 5.518, 12.287], [3.73, 6.478, 6.509], [7.495, 7.1, 5.482], [4.692, 1.195, 10.101], [7.357, 3.101, 6.123], [7.319, 4.975, 19.678], [8.749, 1.076, 15.887], [7.156, 6.701, 23.378], [0.659, 3.155, 19.726], [2.005, 1.427, 20.04], [8.304, 1.452, 23.806], [4.565, 6.703, 18.228], [8.63, 3.203, 21.993], [7.136, 1.41, 19.307], [9.948, 8.477, 20.12], [3.054, 4.948, 23.803], [0.656, 3.199, 21.8], [0.617, 8.451, 23.758], [0.772, -0.251, 19.69], [7.328, 1.36, 17.117], [8.305, 8.45, 23.806], [6.268, 3.213, 19.646], [5.905, 3.204, 21.793], [3.395, 8.547, 18.622], [3.454, 1.382, 18.639], [0.744, 6.745, 19.664], [7.156, 3.202, 23.379], [3.06, 8.455, 23.802], [5.864, 8.453, 23.747], [4.496, 8.454, 22.273], [2.838, 5.033, 16.594], [9.748, 8.452, 22.284], [3.059, 1.452, 23.802], [9.91, 6.747, 18.12], [3.375, 3.202, 21.985], [2.235, -0.286, 18.21], [2.217, 3.132, 18.353], [0.677, 9.266, 14.635], [3.38, 6.702, 21.993], [4.772, 3.189, 18.334], [4.495, 1.454, 22.272], [7.159, -0.3, 23.379], [0.615, 1.453, 23.761], [9.747, 1.453, 22.285], [1.909, 3.2, 23.383], [6.157, -0.351, 19.647], [10.117, 9.836, 17.99], [8.628, 6.705, 21.988], [5.859, 4.953, 23.75], [1.909, 6.702, 23.383], [5.906, 6.7, 21.791], [0.658, 6.705, 21.799], [4.826, 4.978, 20.172], [3.379, -0.296, 21.986], [2.034, 5.176, 19.75], [4.739, 8.452, 20.143], [1.914, -0.299, 23.384], [1.208, 6.712, 15.146], [6.133, 6.681, 19.65], [5.986, 1.238, 15.694], [10.023, 1.49, 20.082], [4.787, 1.388, 20.188], [0.612, 4.956, 23.751], [1.985, 8.412, 19.998], [8.302, 4.954, 23.802], [4.493, 4.951, 22.275], [3.57, 4.829, 18.561], [5.863, 1.455, 23.746], [3.249, 1.951, 16.593], [9.972, 4.904, 20.057], [8.674, 4.973, 18.02], [7.348, 6.783, 17.912], [8.632, -0.298, 21.993], [0.658, -0.299, 21.803], [5.907, -0.299, 21.793], [2.385, 8.563, 14.206], [9.743, 4.955, 22.278], [1.506, 2.554, 12.533], [7.32, 0.969, 11.169], [1.349, 3.786, 14.762], [5.827, 7.404, 16.32], [3.482, 7.533, 15.611], [4.179, 1.184, 15.112], [10.167, -0.234, 16.033], [4.709, -0.331, 18.19], [9.614, 6.95, 13.107], [7.49, 8.004, 11.7], [8.824, 5.35, 15.936], [7.47, 3.337, 17.723], [9.709, 6.877, 15.201], [-0.156, 3.627, 17.759], [1.336, 2.947, 16.529], [7.32, 9.892, 17.827], [8.638, 8.396, 18.329], [1.049, 5.973, 11.91], [4.404, 5.376, 12.03], [2.806, 4.863, 12.976], [0.976, 1.184, 15.801]]}, "run_times": ["melt and quench of 2 cells with the learned potential PET-MAD, 64 runs (165 atoms): 2,116 to 9,102 s each on 4 vCPUs (AMD EPYC, Intel Xeon).", "r²SCAN relaxation, 128 runs (165 atoms): 138 to 1,027 s each on 16 vCPUs (AMD EPYC, Intel Xeon).", "HSE06 single point, 4 runs (165 atoms): 750 to 912 s each on 16 vCPUs (Intel Xeon)."]}